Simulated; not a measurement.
{"formula": "Cs2S3", "space_group": "Cmc2_1", "property": "electronic permittivity and Born charges", "method": {"name": "HSE06 perturbation theory, with the ions held, on the structure from r²SCAN+rVV10", "program": "dft", "known_error": "In our tests of HSE06 on 19 crystals without moments, the electronic permittivity was typically 2% from the measured one, and at worst 35% too low."}, "notes": ["The indices and the reflectance, at normal incidence, hold well below the gap and above the vibrations, and the polarisability is by Clausius and Mossotti's relation. A single permittivity is a mean over directions, and the single index and the reflectance follow from the mean electronic permittivity. The principal indices are listed lowest first, and the birefringence is their spread.", "Tensors have x along a and y in the plane of a and b, and a Born tensor is that of the atom at its site's listed position, with a row for each direction of the field. An element's sites are numbered in the structure's order.", "The structure's stability wasn't tested in HSE06.", "The remaining notes are on the crystal's structure and ground state.", "The gap in r²SCAN+rVV10 is typically 20 to 30% too narrow, by our tests."], "values": {"electronic_permittivity": 3.52, "refractive_index": 1.88, "principal_refractive_indices": [1.81, 1.816, 1.995], "birefringence": 0.185, "reflectance_below_the_gap": 0.093, "electronic_polarisability_Å3_per_formula_unit": 18.2, "electronic_permittivity_tensor": [[3.98, 0, 0], [0, 3.28, 0], [0, 0, 3.3]], "born_charges_e": [{"site": "Cs1", "mean": 1.35, "tensor": [[1.37, 0, 0], [0, 1.47, 0.03], [0, 0.01, 1.21]]}, {"site": "Cs2", "mean": 1.26, "tensor": [[1.05, 0, 0], [0, 1.49, -0.06], [0, -0.1, 1.25]]}, {"site": "S1", "mean": -0.01, "tensor": [[1.06, 0, 0], [0, -0.75, -0.24], [0, -0.27, -0.32]]}, {"site": "S2", "mean": -1.3, "tensor": [[-1.74, -0.24, 0.33], [-0.05, -1.11, 0.03], [-0.02, 0.04, -1.07]]}]}, "structure": {"cell": {"a": 7.619, "b": 11.006, "c": 7.957}, "sites": [["Cs", "4a", 0, 0.0704, 0], ["Cs", "4a", 0, 0.3983, 0.7738], ["S", "4a", 0, 0.2938, 0.3053], ["S", "8b", 0.2204, 0.3346, 0.1599]], "relaxed_in": "r²SCAN+rVV10", "starting_structure": "a measured one from the Crystallography Open Database"}, "ground_state": {"method": "r²SCAN+rVV10", "program": "dft", "energy_above_hull_meV_per_atom": 0, "magnetic_order": "none"}, "run_times": {"this_property": ["HSE06 single point (10 atoms, 16 k-points): 9 s on 16 vCPUs (AMD EPYC).", "HSE06 DFPT permittivity and Born charges with their ground state (10 atoms, 16 k-points, further k-points of its own for the field's response): 39 s on 16 vCPUs (AMD EPYC).", "Together these used 13 vCPU-minutes."]}}